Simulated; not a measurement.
{"formula": "Sb2Te3", "space_group": "R-3m", "property": "the optical frequencies, with the atoms that move in each", "method": {"name": "lattice dynamics at Γ, starting from the crystal as relaxed in RPBE", "program": "our DFT code", "run_in": "RPBE", "as_run": ["Our DFT code calculated the vibrations at Γ by perturbation theory in RPBE, for the relaxed crystal."], "in_general": "The harmonic frequencies at the zone centre of the primitive cell are calculated in the ground state's own method and magnetic order, for a metal or an insulator. They leave out the longitudinal shift, anharmonicity and the rest of the zone, so they can't show that a crystal is stable. Against 15 or more crystals' measurements, r²SCAN's and HSE06's highest frequency was typically 2 or 3% off, more if soft. Our DFT code gives the force constants, or VASP the forces on displaced atoms, from which our own scripts take them. The scripts impose the crystal's symmetry and the acoustic sum rule, and find the modes."}, "notes": ["Our DFT code calculated the vibrations at Γ by perturbation theory in RPBE, for the relaxed crystal."], "caution": "Some of these results are doubtful; see the notes after them.", "structure": {"cell": {"a": 4.369, "c": 39.005}, "sites": [["Sb", "6c", 0, 0, 0.385], ["Te", "3a", 0, 0, 0], ["Te", "6c", 0, 0, 0.2381]], "relaxed_in": "RPBE", "starting_structure": "a measured one from the Crystallography Open Database"}, "values": {"lowest_optical_vibration_at_Γ_in_cm⁻¹": 42, "highest_vibration_at_Γ_without_the_longitudinal_shift_in_cm⁻¹": 163}, "notes_on_the_results": {"notes": ["Optical vibrations at Γ in cm⁻¹, each with the element that has the largest share of its kinetic energy: 42 (×2, 55% Sb), 59 (63% Te), 61 (×2, 59% Sb), 96 (×2, 98% Te), 106 (×2, 55% Te), 107 (99% Te), 154 (61% Sb), 163 (63% Sb). In a polar crystal these are the transverse frequencies.", "Each element's frequency in cm⁻¹, if one of its atoms moved in every primitive cell, all in step, with the other atoms held, as a root mean square over sites and directions: Sb 91 and Te 87. The root mean square of all the frequencies at Γ, with the three acoustic ones as zero, is 88 cm⁻¹."], "on_the_method": {"caveats": ["Its layers, chains or molecules are all but unbound in this functional, so its volume probably depends on where the relaxation stopped."]}}, "run_times": {"this_calculation": ["Our DFT code, RPBE DFPT Γ-point phonons with their ground state (5 atoms, 98 k-points): 66 s on 4 vCPUs (Intel Xeon).", "Our DFT code, RPBE DFPT Γ-point phonons with their ground state (5 atoms, 432 k-points): 5.3 min on 16 vCPUs (Intel Xeon).", "Together these used 90 vCPU-minutes."]}}